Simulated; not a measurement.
{"formula": "LaCu2InO4", "space_group": "P-3m1", "property": "dielectric response", "method": {"name": "r²SCAN perturbation theory, at 0 K", "program": "dft", "known_error": "In our tests against measurements, in r²SCAN, electronic permittivities over 5, in transition metals' compounds, were typically 16% too high (12 crystals), and static ones under 20 in those compounds were 13% off (10, mostly measured at room temperature)."}, "notes": ["In our tests on crystals that have gaps under 1.5 eV and no Pb or Bi, the electronic permittivity was up to 40% off.", "Our six compounds of Cu had electronic permittivities 15 to 38% too high.", "The indices and the reflectance, at normal incidence, hold well below the gap and above the vibrations, and the polarisability is by Clausius and Mossotti's relation. A single permittivity is a mean over directions, and the single index and the reflectance follow from the mean electronic permittivity. The principal indices are listed lowest first, and the birefringence is their spread.", "Tensors have x along a and y in the plane of a and b, and a Born tensor is that of the atom at its site's listed position, with a row for each direction of the field. An element's sites are numbered in the structure's order.", "The listed frequencies are harmonic, at Γ and transverse, with each degenerate set given once. Stability away from Γ wasn't calculated.", "The remaining notes are on the crystal's structure and ground state.", "r²SCAN binds monovalent Cu in oxides too weakly against divalent Cu and the metal, by about 0.1 eV for each Cu atom in our test against measurement. So it makes Cu₂O unstable against CuO and Cu, though the real one is stable.", "r²SCAN puts Cu's and Ag's filled d levels too high, so such a compound's gap is typically 0.8 to 1.5 eV too narrow, and can close."], "caution": "Some of these results are doubtful; see the notes after them.", "structure": {"cell": {"a": 3.607, "c": 11.379}, "sites": [["La", "1a", 0, 0, 0], ["Cu", "2d", "1/3", "2/3", 0.2604], ["In", "1b", 0, 0, 0.5], ["O", "2d", "1/3", "2/3", 0.1021], ["O", "2d", "1/3", "2/3", 0.4196]], "relaxed_in": "r²SCAN", "starting_structure": "a calculated one from the Open Quantum Materials Database"}, "values": {"static_permittivity": 10.9, "electronic_permittivity": 5.07, "ionic_permittivity": 5.87, "refractive_index": 2.25, "principal_refractive_indices": [2.133, 2.309, 2.309], "birefringence": 0.176, "reflectance_below_the_gap": 0.148, "electronic_polarisability_Å3_per_formula_unit": 17.6, "static_permittivity_tensor": [[12.5, 0, 0], [0, 12.5, 0], [0, 0, 7.73]], "electronic_permittivity_tensor": [[5.33, 0, 0], [0, 5.33, 0], [0, 0, 4.55]], "born_charges_e": [{"site": "La", "mean": 4.18, "tensor": [[4.47, 0, 0], [0, 4.47, 0], [0, 0, 3.59]]}, {"site": "Cu", "mean": 0.37, "tensor": [[-0.09, 0, 0], [0, -0.09, 0], [0, 0, 1.3]]}, {"site": "In", "mean": 3.41, "tensor": [[3.79, 0, 0], [0, 3.79, 0], [0, 0, 2.67]]}, {"site": "O1", "mean": -2.3, "tensor": [[-2.2, 0, 0], [0, -2.2, 0], [0, 0, -2.51]]}, {"site": "O2", "mean": -1.87, "tensor": [[-1.84, 0, 0], [0, -1.84, 0], [0, 0, -1.92]]}], "infrared_active_frequencies_cm-1": [30, 118, 155, 221, 267, 306, 615, 640], "permittivity_that_each_adds": [0.02, 1.46, 0.0, 0.66, 0.0, 3.32, 0.32, 0.08], "other_optical_frequencies_cm-1": [106, 204, 313, 345, 648, 709], "highest_polar_longitudinal_frequency_cm-1": 703}, "ground_state": {"method": "r²SCAN", "program": "dft", "energy_above_hull_meV_per_atom": 131, "magnetic_order": "none"}, "notes_on_the_results": {"notes": ["The k-mesh may be coarse for the vibrations. It wasn't refined further, since a small error in their forces would change the static permittivity by under 4%.", "The least direct gap is only 0.96 eV in r²SCAN, whose gaps are usually too narrow, so the electronic permittivity and the figures that grow with it may be too large. In our tests r²SCAN's ε∞ was 7% above measurement in GaAs, but 29% in Cu₂O, whose band edge has d states.", "Of the 5.87 that the ions add to the mean permittivity, 3.32 comes from the vibration at 306 cm⁻¹ (kinetic energy 86% O), 1.46 from that at 118 cm⁻¹ (67% Cu, 19% In and 14% La) and 0.66 from that at 221 cm⁻¹ (44% Cu, 23% La, 19% In and 13% O). The polar vibrations' mean frequency, weighted by what each adds and taken over inverse squares, is 195 cm⁻¹. That leaves out those under 118 cm⁻¹, which together add only 0.02.", "The lowest optical vibration's kinetic energy is 41% In, 40% La and 19% O, and the highest one's 81% O and 19% Cu.", "The structure's symmetry forbids piezoelectricity."]}, "run_times": {"this_property": ["r²SCAN DFPT Γ-point phonons, permittivity and Born charges with their ground state (8 atoms, 225 k-points, further k-points of its own for the field's response): 76 s on 16 vCPUs (Intel Xeon)."]}}